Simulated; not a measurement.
{"formula": "CaIrIn2Ga2", "space_group": "Pmma", "property": "surface energy and work function", "of": {"face": "(1 0 0)", "termination": "half a plane of Ga, with In at 0.47 Å beneath it as cut"}, "method": {"name": "r²SCAN on a slab", "program": "dft", "known_error": "In our r²SCAN tests, work functions were 0.2 eV too low on average and up to 0.7 (37 faces of 16 crystals), and five elements' mean surface energies within 21% of measurement; compounds' are untested."}, "notes": ["The surface stress is rough: in our test on one face of a metal, it went from 0.8 to 1.9 N/m with the mesh and the thickness.", "The cut leaves half of one plane on each side, and a face that ends in a whole plane can have very different values.", "The cut breaks 13.5 Ca–In (3.34 Å), 13.5 In–Ga (3.04 to 3.07 Å), 6.7 Ga–Ga (2.97 Å), 3.4 Ca–Ga (3.47 Å), 3.4 In–In (2.97 Å) and 3.4 Ir–Ga (2.39 Å) bonds per nm², for the two new faces together.", "The slab is bare and stoichiometric. A learned potential (PET-OMat) chose its cut and starting positions, from which r²SCAN relaxed it. A reconstruction may have been missed, and no other thickness was tried.", "The values leave out spin–orbit coupling."], "structure": {"cell": {"a": 8.328, "b": 4.146, "c": 7.167}, "sites": [["Ca", "2e", 0.25, 0, 0.3876], ["Ir", "2e", 0.25, 0, 0.8351], ["In", "4j", 0.0568, 0.5, 0.6963], ["Ga", "2a", 0, 0, 0], ["Ga", "2f", 0.25, 0.5, 0.0653]], "relaxed_in": "r²SCAN", "starting_structure": "a calculated one from the Open Quantum Materials Database", "slab": {"atoms": 48, "thickness_A": 16.7, "surface_cell": {"a": 4.15, "b": 14.33, "gamma": 90.0}}}, "values": {"surface_energy_J_per_m2": 1.27, "work_function_eV": 4.04, "tensile_surface_stress_averaged_over_directions_N_per_m": -0.2, "outer_atoms_move_out_from_slab_middle_A": {"Ga": -0.26}}, "ground_state": {"method": "r²SCAN", "program": "dft", "energy_above_hull_meV_per_atom": 3, "magnetic_order": "none"}, "notes_on_the_results": {"notes": ["Another cut of this face gives 1.3 J/m², as the mean of its two sides.", "Another cut of this face gives 1.23 J/m², as the mean of its two sides."]}, "run_times": {"this_property": ["The learned potential PET-OMat, first guess at the structure, which DFT may not use (12 atoms): 8 s on 4 vCPUs (Intel Xeon).", "The learned potential PET-OMat, screening and relaxations of candidate slabs, 3 runs (at most 112 atoms): from 71 s (1 face) to 5.6 min (13 faces) on 16 vCPUs (AMD EPYC), summing to 8.4 min.", "r²SCAN relaxation in a fixed cell, 6 runs (cell with vacuum): from 36 s (24 atoms, 45 k-points, 5 steps) to 4.5 min (48 atoms, 30 k-points, 10 steps) on 16 vCPUs, summing to 12 min.", "r²SCAN single point, 12 runs: from 20 s (12 atoms, 840 k-points) to 1.9 min (48 atoms, 56 k-points, cell with vacuum) on 16 vCPUs, summing to 13 min.", "Together these used 8.8 vCPU-hours.", "These runs were for 6 cuts of its faces together."]}}